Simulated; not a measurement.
{"material": "amorphous Si₆₆Ca₂₁Y₁₃ oxynitride with 29% N", "nominal_atomic_percent": {"Ca": 8.38, "N": 17.43, "O": 42.67, "Si": 26.33, "Y": 5.19}, "how_its_cells_were_made": "The learned potential PET-MAD-S 1.6 cooled 6 melts of about 98 atoms (starting temperature 3600 to 4400 K) at 79 to 96 K/ps, with its pressure corrected to DFT's, to 45% of their starting temperature, and then to 300 K in a few ps. VASP, in r²SCAN+rVV10 without spin, then relaxed each glass's atoms and volume at 0 K. Springs kept the hot anions from pairing. So fast a quench leaves more disorder than a real glass has, and the composition may really crystallise or unmix.", "cell": "Number 2 of 6. One cell's values scatter about the glass's.", "atoms_in_the_cell": {"Ca": 8, "N": 17, "O": 42, "Si": 26, "Y": 5}, "structure": {"method": "A learned potential's quench, last relaxed in r²SCAN+rVV10 by our DFT code.", "cubic_cell_side_angstrom": 10.799, "positions_angstrom": {"Ca": [[4.19, 9.82, 10.28], [6.63, 6.92, 0.67], [9.28, 0.02, 1.51], [1.93, 7.09, 7.48], [10.78, 3.61, 8.34], [9.98, 4.41, 1.77], [5.27, 7.91, 4.66], [0.34, 9.45, 5.43]], "N": [[2.89, 9.63, 1.35], [4.99, 1.31, 2.94], [2.33, 5.77, 0.91], [9.52, 5.57, 7.9], [1.17, 5.44, 3.48], [5.8, 4.37, 7.8], [10.47, 6.41, 10.66], [4.79, 0.05, 6.81], [0.77, 7.84, 2.13], [8.72, 8.0, 1.36], [10.78, 1.99, 1.6], [1.23, 3.57, 5.93], [3.38, 7.27, 3.08], [9.44, 2.55, 6.53], [0.12, 9.47, 0.36], [8.69, 4.39, 10.23], [0.04, 6.95, 5.7]], "O": [[4.34, 3.68, 3.66], [5.15, 5.4, 1.57], [4.78, 8.03, 0.59], [6.56, 9.67, 5.17], [2.37, 2.0, 3.11], [1.96, 2.48, 8.13], [9.79, 4.46, 4.81], [2.22, 0.82, 6.16], [7.81, 1.81, 0.3], [6.14, 3.5, 10.42], [5.75, 7.12, 7.67], [4.12, 4.92, 9.94], [8.85, 8.81, 3.98], [7.71, 3.94, 1.84], [3.71, 6.01, 6.48], [4.27, 2.41, 9.13], [6.09, 5.72, 5.5], [3.75, 2.95, 6.1], [9.41, 6.3, 3.35], [5.93, 10.77, 0.71], [10.59, 8.18, 8.0], [0.68, 3.86, 10.66], [3.65, 3.31, 1.21], [9.88, 10.68, 7.01], [10.57, 1.55, 9.65], [8.27, 7.55, 6.76], [2.87, 0.12, 8.67], [8.3, 10.33, 10.23], [0.0, 1.92, 4.22], [6.93, 3.2, 4.9], [1.57, 5.5, 8.92], [2.48, 9.14, 6.68], [7.32, 0.95, 6.92], [0.75, 10.56, 2.9], [6.93, 7.01, 3.13], [8.75, 0.43, 4.83], [5.1, 9.33, 2.81], [7.33, 10.65, 2.83], [6.89, 9.31, 8.1], [6.1, 0.6, 9.15], [2.16, 1.63, 10.65], [7.85, 7.07, 9.37]], "Si": [[6.23, 10.73, 7.63], [1.93, 6.6, 2.45], [8.89, 0.98, 6.37], [10.62, 5.89, 4.41], [10.54, 3.08, 5.34], [2.3, 2.44, 6.51], [8.46, 7.55, 2.94], [7.21, 7.74, 7.98], [1.28, 9.44, 1.65], [7.81, 10.03, 4.29], [3.17, 10.54, 7.01], [1.17, 5.48, 10.45], [7.07, 0.52, 10.43], [2.86, 1.69, 9.21], [5.1, 3.83, 9.23], [3.95, 8.44, 1.95], [5.25, 5.71, 6.92], [9.12, 5.84, 9.54], [5.74, 10.76, 2.35], [3.85, 2.5, 2.6], [10.33, 7.87, 0.86], [3.85, 4.9, 0.77], [7.6, 3.47, 0.27], [0.85, 1.45, 2.91], [0.61, 2.19, 0.07], [9.84, 7.04, 7.09]], "Y": [[5.4, 1.78, 5.2], [7.81, 4.23, 6.55], [6.34, 4.74, 3.36], [10.18, 10.15, 9.13], [2.88, 4.77, 4.85]]}}, "density": {"method": "The volume that VASP's r²SCAN+rVV10 gave after the learned potential's quench.", "known_error": "It was 4% from the measured density (root mean square) in 45 oxide glasses and dense films.", "g_per_cm3": 3.17}, "thermal_conductivity": {"method": "Calculated by the harmonic theory of Allen and Feldman, in r²SCAN+rVV10 without spin, by our plane-wave PAW DFT code. That relaxed the cell's atoms again at its volume, to 0.003 eV/Å, and found its force constants by perturbation theory, at 500 eV and Γ. They were interpolated to 4×4×4 wavevectors, with the long-ranged forces of the Born charges. A mode's diffusivity sums its couplings to the others by the heat flux, and we gave that sum's delta function a Gaussian's standard deviation of 1.4 meV, which is four spacings of the lower half of the modes. The modes have Bose–Einstein statistics, and the structure is frozen at every temperature. Anharmonicity, the long free paths of sound waves, any electrons' heat and a film's interfaces are left out.", "known_error": "It usually reads low, and it failed its check on films. For about 55 bulk oxide glasses at room temperature, it gave a median 0.8 of the measured value, and 0.65 to 1.1 for eight in ten. About a quarter of those were measured as diffusivities, which we multiplied by our own heat capacities. For 19 oxide and nitride films the median was 0.8 too, but that range was 0.5 to 1.6, and it predicted the changes between one laboratory's films no better than assuming none. In–Zn and In–Ga–Zn oxides read 0.45 to 0.75, and no oxide of Hf or Zr could be checked. Other temperatures are nearly unchecked, and the cold values can be much lower still, as Si₃N₄'s was at 100 K.", "at_300_k_w_per_m_k": 0.935, "along_x_y_and_z_at_300_k_w_per_m_k": [0.942, 0.985, 0.88], "by_temperature_w_per_m_k": {"100 K": 0.447, "150 K": 0.636, "200 K": 0.77, "250 K": 0.865, "300 K": 0.935, "400 K": 1.03, "500 K": 1.09, "600 K": 1.12}}, "dielectric_response": {"method": "Perturbation theory in r²SCAN+rVV10 by our DFT code, on a shifted 2×2×2 mesh, with the ions' part from the harmonic modes at Γ. One soft mode can dominate that part in a cell.", "known_error": "These weren't themselves checked against measurements. In 356 oxide cells both constants were a median 2% above those of a method in VASP, whose static constant erred by about 25% against measured oxides. That one was 1.6 to 1.8 times too high for five of nine films with much La or Zr, and only 0.4 to 0.6 of the four highest measured constants, those of Nb₂O₅, SrTa₂O₆, LaLuO₃ and a bismuth borate.", "electronic_dielectric_constant": 3.17, "static_dielectric_constant": 10.1, "mean_born_charges_e": {"Ca": 2.41, "N": -2.28, "O": -1.94, "Si": 3.18, "Y": 3.64}}, "run_times": ["r²SCAN+rVV10 relaxation, perturbation theory with a field and Allen–Feldman sums in our DFT code (98 atoms): 443 s on 16 vCPUs (AMD EPYC)."]}